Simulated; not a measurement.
{"series": "Core levels after a step on several surfaces: first SiH₂(NEt₂)₂ binds at X–H and loses NEt₂ as HNEt₂; and in this step the grafted group's NEt₂ loses an alkene", "what_changes": "the surface", "about": "These values are gathered from the members' own records, and the series may have further members that aren't given here. A pair of members is compared in the methods that have both. The methods disagree on it if two put it in opposite orders, each by more than any stated margin, and it's otherwise too close to tell if one is within that margin. Signs are counted likewise. A percentage is null where the mean size is within the margin. Agreement between methods doesn't show that they're right.", "quantities": [{"quantity": "Si 2p3/2 binding energy from the clean face's vacuum level, in eV", "methods_and_checks": ["Plane-wave PAW DFT in VASP 6.6.1, as the difference of total energies with and without a core hole, corrected on a surface for the hole's periodic images. Each functional takes the same structure, which r²SCAN+rVV10 in our DFT code relaxed, mostly from a learned potential's proposal. Each element's binding energies are tied to one measured line, so the functionals' agreement on their size shows little, and it's their changes between members that test them. The runs have a frozen core, and on our test molecules r²SCAN's 2p shifts of Al, Si, P and S were on average 6 to 7% larger than all-electron PySCF's, by up to 0.6 eV, and some metals' were off by as large a share or more. A small shift whose initial- and final-state parts nearly cancel can be off by a larger one. A member with unlike atoms of an element gives the sort that its note names. Unless the quantity names an element, that atom can be of another element from one member to the next, as the one that binds comes first. Outside metals each face has its own zero, its vacuum level, so a change of binding energy between faces includes that of their potentials, and spectra wouldn't show it as it stands. Members can differ in their site and coverage, and their own records have the known errors."], "members": [{"member": "amorphous SiO₂ with 4.1 OH per nm²", "note": "2p3/2 of Si in C2H8NSi, bonded to 2 H and N, and to O of the surface; its sort is unchecked against measurements", "r²SCAN": 107.54, "HSE06": 107.57, "PBEsol": 107.42}, {"member": "α-cristobalite SiO₂(101) with 4.9 single silanols per nm²", "note": "2p3/2 of Si in C2H8NSi, bonded to 2 H and N, and to O of the surface; its sort is unchecked against measurements", "r²SCAN": 107.49, "HSE06": 107.52, "PBEsol": 107.38}], "agreement": {"margin": 0.1, "all methods": {"on_each_member's_sign": {"agree": 2, "disagree": 0}, "on_each_pair's_order": {"agree": 0, "disagree": 0, "too_close_to_tell": 1}}, "HSE06 against r²SCAN": {"on_each_member's_sign": {"agree": 2, "disagree": 0}, "on_each_pair's_order": {"agree": 0, "disagree": 0, "too_close_to_tell": 1}, "mean_difference": 0.03, "mean_absolute_difference_as_percent_of_the_mean_size": 0.0, "mean_absolute_difference_in_changes_between_members_as_percent_of_their_mean_size": null}, "PBEsol against r²SCAN": {"on_each_member's_sign": {"agree": 2, "disagree": 0}, "on_each_pair's_order": {"agree": 0, "disagree": 0, "too_close_to_tell": 1}, "mean_difference": -0.115, "mean_absolute_difference_as_percent_of_the_mean_size": 0.1, "mean_absolute_difference_in_changes_between_members_as_percent_of_their_mean_size": null}}}, {"quantity": "N 1s binding energy from the clean face's vacuum level, in eV", "methods_and_checks": ["Plane-wave PAW DFT in VASP 6.6.1, as the difference of total energies with and without a core hole, corrected on a surface for the hole's periodic images. Each functional takes the same structure, which r²SCAN+rVV10 in our DFT code relaxed, mostly from a learned potential's proposal. Each element's binding energies are tied to one measured line, so the functionals' agreement on their size shows little, and it's their changes between members that test them. The runs have a frozen core, and on our test molecules r²SCAN's 2p shifts of Al, Si, P and S were on average 6 to 7% larger than all-electron PySCF's, by up to 0.6 eV, and some metals' were off by as large a share or more. A small shift whose initial- and final-state parts nearly cancel can be off by a larger one. A member with unlike atoms of an element gives the sort that its note names. Unless the quantity names an element, that atom can be of another element from one member to the next, as the one that binds comes first. Outside metals each face has its own zero, its vacuum level, so a change of binding energy between faces includes that of their potentials, and spectra wouldn't show it as it stands. Members can differ in their site and coverage, and their own records have the known errors."], "members": [{"member": "amorphous SiO₂ with 4.1 OH per nm²", "note": "1s of N in C2H8NSi, bonded to H, C and Si; its sort is unchecked against measurements", "r²SCAN": 404.5, "HSE06": 404.52, "PBEsol": 404.55}, {"member": "α-cristobalite SiO₂(101) with 4.9 single silanols per nm²", "note": "1s of N in C2H8NSi, bonded to H, C and Si; its sort is unchecked against measurements", "r²SCAN": 404.36, "HSE06": 404.4, "PBEsol": 404.45}], "agreement": {"margin": 0.1, "all methods": {"on_each_member's_sign": {"agree": 2, "disagree": 0}, "on_each_pair's_order": {"agree": 0, "disagree": 0, "too_close_to_tell": 1}}, "HSE06 against r²SCAN": {"on_each_member's_sign": {"agree": 2, "disagree": 0}, "on_each_pair's_order": {"agree": 1, "disagree": 0}, "mean_difference": 0.03, "mean_absolute_difference_as_percent_of_the_mean_size": 0.0, "mean_absolute_difference_in_changes_between_members_as_percent_of_their_mean_size": 14.3}, "PBEsol against r²SCAN": {"on_each_member's_sign": {"agree": 2, "disagree": 0}, "on_each_pair's_order": {"agree": 0, "disagree": 0, "too_close_to_tell": 1}, "mean_difference": 0.07, "mean_absolute_difference_as_percent_of_the_mean_size": 0.0, "mean_absolute_difference_in_changes_between_members_as_percent_of_their_mean_size": 28.6}}}, {"quantity": "C 1s binding energy from the clean face's vacuum level, in eV", "methods_and_checks": ["Plane-wave PAW DFT in VASP 6.6.1, as the difference of total energies with and without a core hole, corrected on a surface for the hole's periodic images. Each functional takes the same structure, which r²SCAN+rVV10 in our DFT code relaxed, mostly from a learned potential's proposal. Each element's binding energies are tied to one measured line, so the functionals' agreement on their size shows little, and it's their changes between members that test them. The runs have a frozen core, and on our test molecules r²SCAN's 2p shifts of Al, Si, P and S were on average 6 to 7% larger than all-electron PySCF's, by up to 0.6 eV, and some metals' were off by as large a share or more. A small shift whose initial- and final-state parts nearly cancel can be off by a larger one. A member with unlike atoms of an element gives the sort that its note names. Unless the quantity names an element, that atom can be of another element from one member to the next, as the one that binds comes first. Outside metals each face has its own zero, its vacuum level, so a change of binding energy between faces includes that of their potentials, and spectra wouldn't show it as it stands. Members can differ in their site and coverage, and their own records have the known errors."], "members": [{"member": "amorphous SiO₂ with 4.1 OH per nm²", "note": "1s of C in C2H8NSi, bonded to 2 H, N and C; its sort is unchecked against measurements", "r²SCAN": 291.55, "HSE06": 291.57, "PBEsol": 291.51}, {"member": "α-cristobalite SiO₂(101) with 4.9 single silanols per nm²", "note": "1s of C in C2H8NSi, bonded to 2 H, N and C; its sort is unchecked against measurements", "r²SCAN": 291.7, "HSE06": 291.74, "PBEsol": 291.69}], "agreement": {"margin": 0.1, "all methods": {"on_each_member's_sign": {"agree": 2, "disagree": 0}, "on_each_pair's_order": {"agree": 1, "disagree": 0}}, "HSE06 against r²SCAN": {"on_each_member's_sign": {"agree": 2, "disagree": 0}, "on_each_pair's_order": {"agree": 1, "disagree": 0}, "mean_difference": 0.03, "mean_absolute_difference_as_percent_of_the_mean_size": 0.0, "mean_absolute_difference_in_changes_between_members_as_percent_of_their_mean_size": 13.3}, "PBEsol against r²SCAN": {"on_each_member's_sign": {"agree": 2, "disagree": 0}, "on_each_pair's_order": {"agree": 1, "disagree": 0}, "mean_difference": -0.025, "mean_absolute_difference_as_percent_of_the_mean_size": 0.0, "mean_absolute_difference_in_changes_between_members_as_percent_of_their_mean_size": 20.0}}}, {"quantity": "shift from the substrate's own line, of a surface atom that the species has changed, in eV", "methods_and_checks": ["Plane-wave PAW DFT in VASP 6.6.1, as the difference of total energies with and without a core hole, corrected on a surface for the hole's periodic images. Each functional takes the same structure, which r²SCAN+rVV10 in our DFT code relaxed, mostly from a learned potential's proposal. Each element's binding energies are tied to one measured line, so the functionals' agreement on their size shows little, and it's their changes between members that test them. The runs have a frozen core, and on our test molecules r²SCAN's 2p shifts of Al, Si, P and S were on average 6 to 7% larger than all-electron PySCF's, by up to 0.6 eV, and some metals' were off by as large a share or more. A small shift whose initial- and final-state parts nearly cancel can be off by a larger one. A member with unlike atoms of an element gives the sort that its note names. Unless the quantity names an element, that atom can be of another element from one member to the next, as the one that binds comes first. Outside metals each face has its own zero, its vacuum level, so a change of binding energy between faces includes that of their potentials, and spectra wouldn't show it as it stands. Members can differ in their site and coverage, and their own records have the known errors."], "members": [{"member": "amorphous SiO₂ with 4.1 OH per nm²", "note": "1s of surface O bonded to Si, and to Si of the species; its sort is unchecked against measurements", "r²SCAN": -0.09, "HSE06": -0.1, "PBEsol": -0.05}, {"member": "α-cristobalite SiO₂(101) with 4.9 single silanols per nm²", "note": "1s of surface O bonded to Si, and to Si of the species; its sort is unchecked against measurements", "r²SCAN": 0.03, "HSE06": 0.0, "PBEsol": 0.06}], "agreement": {"margin": 0.1, "all methods": {"on_each_member's_sign": {"agree": 0, "disagree": 0, "too_close_to_tell": 2}, "on_each_pair's_order": {"agree": 0, "disagree": 0, "too_close_to_tell": 1}}, "HSE06 against r²SCAN": {"on_each_member's_sign": {"agree": 0, "disagree": 0, "too_close_to_tell": 2}, "on_each_pair's_order": {"agree": 0, "disagree": 0, "too_close_to_tell": 1}, "mean_difference": -0.02, "mean_absolute_difference_as_percent_of_the_mean_size": null, "mean_absolute_difference_in_changes_between_members_as_percent_of_their_mean_size": 16.7}, "PBEsol against r²SCAN": {"on_each_member's_sign": {"agree": 0, "disagree": 0, "too_close_to_tell": 2}, "on_each_pair's_order": {"agree": 1, "disagree": 0}, "mean_difference": 0.035, "mean_absolute_difference_as_percent_of_the_mean_size": null, "mean_absolute_difference_in_changes_between_members_as_percent_of_their_mean_size": 8.3}}}]}